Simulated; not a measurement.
{"formula": "Tm6ReO12", "space_group": "R-3", "property": "band gap", "method": {"name": "HSE06, without phonons or spin–orbit coupling", "program": "our DFT code", "known_error": "In our one test on a magnet of a 4d or 5d metal HSE06's gap was about 2 eV wider than the measured one, and in 44 magnetic insulators of 3d metals it missed by 0.7 eV on average."}, "notes": ["Real 4f levels can lie within the gap, and absorb light below it.", "Spin–orbit coupling, which is left out, may change this gap.", "An atomic sphere holds only a third to three quarters of a 4d or 5d ion's spin.", "Coordinates of k are in the reciprocal axes of the conventional cell.", "The remaining notes are on the crystal's structure and ground state.", "Tm is calculated as trivalent, with its 4f electrons held in the core, so their moment and levels are left out. Its PAW file is pslibrary's, regenerated with an added f projector that was set by agreement with VASP.", "Tm's empty 4f level may really lie below the conduction band, and narrow the gap.", "The ground state's values with spin–orbit coupling are our DFT code's without it, plus the changes that VASP finds in r²SCAN, since our DFT code can't add it with our PAW files that hold 4f electrons in the core.", "The magnetic orders were compared without spin–orbit coupling, which is strong on Re, and can change which is lowest.", "r²SCAN can choose the wrong magnetic order, or give one to a crystal that really has none."], "caution": "Some of these results are doubtful; see the notes after them.", "structure": {"cell": {"a": 9.605, "c": 9.116}, "sites": [["Tm", "18f", 0.0405, 0.2536, 0.6433], ["Re", "3a", 0, 0, 0], ["O", "18f", 0.0315, 0.2221, 0.3992], ["O", "18f", 0.0368, 0.1863, 0.8882]], "relaxed_in": "r²SCAN", "starting_structure": "a measured one from the Crystallography Open Database"}, "values": {"band_gap_eV": 1.63, "gap_type": "direct", "valence_top_at": "zone-boundary point k = (0.5, 0, 0.5)", "conduction_bottom_at": "zone-boundary point k = (0.5, 0, 0.5)", "least_direct_gap_eV": 1.63, "band_gap_with_spin_orbit_eV": null, "sizes_of_the_largest_moments_within_atomic_spheres_μB": {"Re": 0.47}}, "ground_state": {"method": "r²SCAN", "program": "our DFT code", "energy_above_hull_meV_per_atom": 0, "band_gap_eV": 0.45, "band_gap_with_spin_orbit_eV": 0.4, "magnetic_order_without_4f_moments": "ferromagnetic", "kind_of_order_is_decided_in_this_method": false}, "notes_on_the_results": {"notes": ["Both edges belong to the majority spin.", "HSE06 can hold up moments and open a false gap in a compound of a 4d or 5d metal that is really a metal, as many ruthenates and molybdates are.", "HSE06 with spin–orbit coupling isn't set up here for magnets. The change that the coupling makes in VASP's r²SCAN would leave a gap of 1.57 eV, but what it does to this partly filled shell there needn't hold in HSE06.", "The remaining notes are on the crystal's structure and ground state.", "The magnetic order is undecided, since the lowest states are too close to rank with confidence."]}, "run_times": {"this_property": ["Our DFT code, HSE06 single point with band energies (19 atoms, 54 k-points, bands at 2 k-points, spin-polarised): 3.8 min on 16 vCPUs (AMD EPYC)."]}}